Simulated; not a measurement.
{"formula": "SrNi2(AsO4)2", "space_group": "R-3", "property": "band gap", "method": {"name": "HSE06, without phonons or spin–orbit coupling", "program": "dft", "known_error": "In our tests on 44 magnetic insulators of 3d metals, HSE06 missed the measured gap, mostly an edge of absorption, by 0.7 eV on average, and was usually too wide."}, "notes": ["Whether the gap is direct is judged in the zone of the magnetic cell, which is twice as large as the crystal's primitive cell and folds its bands.", "Excitations within a partly filled d shell can absorb light far below this gap.", "The remaining notes are on the crystal's structure and ground state.", "r²SCAN+U can choose the wrong magnetic order, or give one to a crystal that really has none."], "structure": {"cell": {"a": 4.938, "c": 22.306}, "sites": [["Sr", "3a", 0, 0, 0], ["Ni", "6c", 0, 0, 0.17], ["As", "6c", 0, 0, 0.4216], ["O", "6c", 0, 0, 0.3474], ["O", "18f", 0.0113, 0.3308, 0.1123]], "relaxed_in": "r²SCAN+U (U = 2.4 eV on Ni)", "starting_structure": "a calculated one from the Open Quantum Materials Database"}, "values": {"band_gap_eV": 4.82, "gap_type": "direct", "least_direct_gap_eV": 4.82, "sizes_of_the_largest_moments_within_atomic_spheres_μB": {"Ni": 1.72}}, "ground_state": {"method": "r²SCAN+U", "program": "dft", "energy_above_hull_meV_per_atom": 5, "band_gap_eV": 3.71, "magnetic_order": "antiferromagnetic"}, "run_times": {"this_property": ["HSE06 single point with band energies (26 atoms, 16 k-points, bands at 3 k-points, spin-polarised): 6.0 min on 16 vCPUs (AMD EPYC)."]}}